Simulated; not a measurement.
{"formula": "Sc2Ag2Ga3", "space_group": "Cmcm", "property": "orbital make-up of the electronic states", "method": {"name": "r²SCAN, with Löwdin's projections of the states", "program": "our DFT code", "known_error": "In our tests on 61 crystals, our DFT code and VASP agreed within 0.05 eV on a centre and 1 point on a share nine times in ten, but another choice of orbitals often changes a share by 10 to 60% of itself, and typically moves a centre by 0.1 eV, or by 0.3 for an early metal's d and 0.7 for a metal's p."}, "notes": ["Our DFT code projects the states on free atoms' orbitals, made orthogonal by Löwdin's method, and our own script averages over energy, so counts and shares are approximate.", "A shell's centre is the mean energy of the middle 80% of its filled states, over all its element's atoms, and its marks are the means around their 10% and 90% points. Its count includes its share of the bonds, so a formally empty shell has one too.", "Energies are from the Fermi level, and states are counted down to −12 eV, or −17 for Sc 3d, Ga 4s and Ga 4p. A shell may have gaps between its marks, so its centre is a mean and needn't be a level. Weight in a distant band can pull a mark far out, and the centre too.", "Densities of states are of both spins, and are converged to about 5%, except beside narrow peaks and in dips. Those at the Fermi level are averaged over about 0.1 eV, so beside a steep edge they take in its tail.", "The rest of the states lies in shells that aren't named, such as most elements' outer s, or in no orbital, as between the atoms. Most metals' empty p shells aren't projected on, so their neighbours' counts and shares take in part of that weight.", "The d shell of Sc is wide enough to take in part of the neighbours' states, so its weight in the filled states and at the Fermi level can be too high."], "structure": {"cell": {"a": 3.937, "b": 18.387, "c": 7.21}, "sites": [["Sc", "4c", 0, 0.0537, 0.25], ["Sc", "4c", 0, 0.8486, 0.25], ["Ag", "8f", 0, 0.3155, 0.5536], ["Ga", "4c", 0, 0.2318, 0.25], ["Ga", "8f", 0, 0.4434, 0.079]], "relaxed_in": "r²SCAN", "starting_structure": "a calculated one from the Alexandria database"}, "values": {"filled_shells": {"Sc 3d": {"electrons_per_atom": 1.8, "centre_eV": -1.6, "lower_mark_eV": -5.8, "upper_mark_eV": -0.2}, "Ag 4d": {"electrons_per_atom": 9.7, "centre_eV": -5.44, "lower_mark_eV": -6.3, "upper_mark_eV": -4.3}, "Ga 4s": {"electrons_per_atom": 1.2, "centre_eV": -6.87, "lower_mark_eV": -9.0, "upper_mark_eV": -2.4}, "Ga 4p": {"electrons_per_atom": 2.6, "centre_eV": -2.75, "lower_mark_eV": -6.7, "upper_mark_eV": -0.5}}, "states_at_the_fermi_level_per_eV_per_atom": 0.57, "mean_states_per_eV_per_atom_in_ranges_from_the_fermi_level": {"−1.5 to 0 eV": 0.52, "−0.3 to 0 eV": 0.61, "0 to 0.3 eV": 0.54, "0 to 1.5 eV": 0.49}, "shares_at_the_fermi_level_percent": {"Sc 3d": 53, "Ga 4p": 35, "Ag 4d": 6, "Ga 4s": 2, "the rest": 5}, "states_at_the_fermi_level_per_eV_per_atom_of_its_element": {"Sc 3d": 1.06, "Ag 4d": 0.11, "Ga 4s": 0.028, "Ga 4p": 0.46}}, "ground_state": {"method": "r²SCAN", "program": "our DFT code", "energy_above_hull_meV_per_atom": 86, "magnetic_order": "none"}, "notes_on_the_results": {"notes": ["Within 1.5 eV of the Fermi level the density of states, per eV and atom and averaged over about 0.1 eV, is highest (0.73) at +1.15 eV. Within 1.5 eV of the Fermi level it is lowest (0.24) at +0.75 eV."]}, "run_times": {"this_property": ["Our DFT code, r²SCAN single point with density of states (14 atoms, 405 k-points, 2,601-point k-mesh for the density of states): 86 s on 16 vCPUs (Intel Xeon)."]}}